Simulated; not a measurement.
{"formula": "CaRh2O4", "space_group": "Fd-3m", "property": "Seebeck coefficient against doping and temperature", "of": {"carriers": "electrons"}, "method": {"name": "Boltzmann equation at a constant relaxation time, on r²SCAN's bands with spin–orbit coupling", "program": "The DFT code and BoltzTraP2 26.3.1", "known_error": "In our only tests with gaps over 1 eV in r²SCAN, on three oxides and TiCoSb, whose gaps reach 2.2 eV, it fell short of all 14 measured coefficients, typically by a third."}, "notes": ["BoltzTraP2 interpolated the bands from 66 k-points that symmetry leaves distinct, and misses further points near the edges by about 2 meV.", "Each mass is that of one parabolic band with as many electrons and the same conductivity or Seebeck coefficient.", "While one sign of carrier conducts, the coefficient depends on how the relaxation time changes with energy, and not on its length. The second set of values has scattering in proportion to the density of states, which in doped crystals missed measurements by more, nearly always falling short, and sometimes had the wrong sign.", "Doping only moves the Fermi level in the static crystal's bands, which is crude at 10²¹ per cm³. Phonon drag and polarons are left out, and whether the crystal can be so doped or so heated isn't calculated.", "The remaining notes are on the crystal's structure and ground state.", "In our tests on compounds of Rh, Ir, Pd, Pt or Au with oxygen or a halogen, the gap in r²SCAN was typically 30 to 50% narrower than HSE06's, which may itself be too wide."], "caution": "Some of these results are doubtful; see the notes after them.", "structure": {"origin_choice": 2, "cell": {"a": 8.869}, "sites": [["Ca", "8a", 0.125, 0.125, 0.125], ["Rh", "16d", 0.5, 0.5, 0.5], ["O", "32e", 0.2691, 0.2691, 0.2691]], "relaxed_in": "r²SCAN", "starting_structure": "a calculated one from the Open Quantum Materials Database"}, "values": {"net_doping_per_cm3": [1e+18, 1e+19, 1e+20, 1e+21], "seebeck_coefficient_microvolt_per_K": {"300 K": [-655, -457, -263, -100], "600 K": [-745, -546, -350, -164], "900 K": [-787, -590, -393, -199]}, "seebeck_coefficient_with_scattering_by_density_of_states_microvolt_per_K": {"300 K": [-601, -403, -211, -55], "600 K": [-687, -489, -293, -112], "900 K": [-737, -540, -342, -153]}, "conductivity_over_relaxation_time_1e18_per_ohm_m_s": {"300 K": [0.025, 0.25, 2.5, 23], "600 K": [0.022, 0.22, 2.2, 20], "900 K": [0.019, 0.19, 1.9, 17]}, "undoped_seebeck_coefficient_microvolt_per_K": {"900 K": -690}, "undoped_seebeck_coefficient_with_scattering_by_density_of_states_microvolt_per_K": {"900 K": -836}, "undoped_conductivity_over_relaxation_time_1e18_per_ohm_m_s": {"900 K": 0.0013}, "undoped_carriers_of_each_sign_per_cm3": {"900 K": 5.6e+16}, "fermi_level_above_the_conduction_band_bottom_eV": {"300 K": [-0.13, -0.07, -0.01, 0.09], "600 K": [-0.32, -0.21, -0.08, 0.06], "900 K": [-0.54, -0.36, -0.18, 0.02]}, "conductivity_mass_in_electron_masses": {"300 K": [1.1, 1.1, 1.1, 1.2], "600 K": [1.3, 1.3, 1.3, 1.4], "900 K": [1.5, 1.5, 1.5, 1.6]}, "seebeck_mass_in_electron_masses": {"300 K": [3.5, 3.5, 3.5, 3.6], "600 K": [3.5, 3.5, 3.5, 3.5], "900 K": [3.3, 3.3, 3.3, 3.2]}, "highest_power_factor_over_relaxation_time_1e10_W_per_m_K2_s": {"300 K": 24, "600 K": 54, "900 K": 69}, "doping_at_that_power_factor_per_cm3": {"300 K": 5e+20, "600 K": 1e+21, "900 K": 1e+21}, "seebeck_coefficient_at_that_power_factor_microvolt_per_K": {"300 K": -139, "600 K": -164, "900 K": -199}, "gap_of_these_bands_eV": 1.61}, "ground_state": {"method": "r²SCAN", "program": "dft", "energy_above_hull_meV_per_atom": 67, "magnetic_order": "none"}, "notes_on_the_results": {"notes": ["The bands have a gap of 1.61 eV, against a gap of 1.62 eV without spin–orbit coupling.", "Within 0.3 eV of their bottom, the conduction bands have minima at X (3 valleys, shared by 2 bands). Valleys with a barrier of under 15 meV between them count as one.", "The undoped values hang on the gap, and the coefficient above all on the assumption that electrons and holes have the same relaxation time. At 900 K they hold only for a perfect crystal, since a real one's defects can outnumber so few carriers. At 900 K the coefficient can be tens of μV/K off, since the sums count no state over 18 kT from the Fermi level. At 300 and 600 K the gap is too wide for the sums to give them.", "The highest power factor is sought among the dopings of 10¹⁷ to 10²¹ per cm³ that give the coefficient the carriers' own sign, and leave the Fermi level within 0.5 eV of the gap. At 600 and 900 K it is still rising at one of those limits.", "The remaining notes are on the crystal's structure and ground state.", "The crystal lies 67 meV per atom above another structure of this formula, a measured one (COD 4000544) in space group Pnma."]}, "run_times": {"this_property": ["r²SCAN+SOC single point with band energies, 3 runs (14 atoms, 4×4×4 k-mesh): from 8 s (bands at 16 k-points) to 14 s (bands at 70 k-points) on 16 vCPUs (Intel Xeon), summing to 32 s.", "BoltzTraP2, band interpolation and Boltzmann transport (14 atoms, 19 bands, 66 irreducible k-points): 9 s on 4 vCPUs (AMD EPYC).", "BoltzTraP2, band interpolation and search for valleys (14 atoms, 19 bands, 66 irreducible k-points): 4 s on 4 vCPUs (AMD EPYC).", "Together these used 9.4 vCPU-minutes."]}}